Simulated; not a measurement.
{"formula": "HgTe", "space_group": "F-43m", "property": "the elastic constants, and the bulk, shear and Young's moduli", "method": {"name": "small strains, starting from the crystal as relaxed in BEEF-vdW", "program": "VASP 6.6.1", "run_in": "BEEF-vdW", "as_run": ["VASP strained the relaxed crystal, in BEEF-vdW."], "in_general": "The cell is strained slightly along each independent direction, its atoms are relaxed, and the elastic constants are read from the stresses, in the ground state's own method and magnetic order. The moduli are Hill's means for a dense polycrystal at 0 K. They say how a perfect crystal gives at first, and nothing of when it yields or breaks. Our DFT code, VASP or ABINIT gives the forces and stresses, and our own scripts fit the constants to them. Outside our DFT code they also relax the atoms, and they correct VASP's stress for its cutoff."}, "notes": ["VASP strained the relaxed crystal, in BEEF-vdW."], "values": {"bulk_modulus_in_GPa": 29, "shear_modulus_in_GPa": 11, "Young's_modulus_in_GPa": 29}, "structure": {"cell": {"a": 6.739}, "sites": [["Hg", "4a", 0, 0, 0], ["Te", "4c", 0.25, 0.25, 0.25]], "relaxed_in": "BEEF-vdW", "starting_structure": "a measured one from the Crystallography Open Database"}, "notes_on_the_results": {"notes": ["Elastic constants in GPa (atoms relaxed under strains of about 2%): C₁₁ = 37.4, C₁₂ = 25.2, C₄₄ = 16.3.", "A polycrystal, by Hill's mean: bulk modulus 29.3 GPa, shear modulus 11.0 GPa, Young's modulus 29.4 GPa, Poisson's ratio 0.33."]}, "run_times": {"this_calculation": ["The learned potential PET-OMat, finite-difference Hessian to precondition DFT's relaxation, 2 runs (2 atoms): 9 to 10 s each on 4 vCPUs (AMD EPYC).", "VASP, BEEF-vdW relaxation in a fixed cell for the elastic constants, 2 runs (2 atoms, 17×17×17 k-mesh, 3 steps): 4.2 to 5.8 min each on 16 vCPUs.", "Together these used 2.7 vCPU-hours."]}}